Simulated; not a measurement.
{"formula": "Ge2SeS", "space_group": "R3m", "property": "relaxed structure and formation energy", "method": {"name": "r²SCAN+rVV10", "program": "dft", "known_error": "On layered crystals in our tests, it missed measured formation enthalpies by 0.08 eV per atom and volumes by 1.9% on average. Its competing phases and elements may have used one too. Put on one zero, their energies agreed within 0.13 meV per atom in nine of ten, but about one magnetic run in fifty ended in another state."}, "notes": ["The hull is built from a list of measured and predicted phases of these elements, in the same method. Most of those were relaxed by a learned potential and then loosely by DFT, which in a few left the potential's cell as it was.", "A label such as Ge1 counts that element's sites, in the structure's order.", "The formation energy is relative to diamond Ge, trigonal Se and orthorhombic S₈."], "caution": "Some of these results are doubtful; see the notes after them.", "values": {"formation_energy_eV_per_atom": -0.175, "energy_above_hull_meV_per_atom": 96, "cohesive_energy_eV_per_atom": 3.65, "band_gap_eV": 0.38, "gap_is_direct": false, "least_direct_gap_eV": 1.37, "density_g_per_cm3": 4.27, "volume_Å3_per_atom": 24.92, "magnetic_order": "none", "dimensions_of_bonding": 2, "is_polar": true, "nearest_neighbours_Å": {"Ge–S": 2.45, "Ge–Se": 2.53}, "neighbours": {"Ge1": "3 S at 2.45 Å [GeS₃ trigonal pyramid]", "Ge2": "3 Se at 2.53 Å [GeSe₃ trigonal pyramid]", "Se": "3 Ge at 2.53 Å", "S": "3 Ge at 2.45 Å"}, "shortest_distances_of_other_pairs_Å": {"Ge–Ge": 3.59}, "lowest_mixture_of_other_formulas": [{"formula": "GeSe", "space_group": "R-3m", "share_of_atoms": 0.5, "formation_energy_eV_per_atom": -0.242, "structure_is_from": "Alexandria"}, {"formula": "GeS2", "space_group": "I-42d", "share_of_atoms": 0.375, "formation_energy_eV_per_atom": -0.399, "structure_is_from": "the Materials Project"}, {"formula": "Ge", "share_of_atoms": 0.125}], "energy_above_that_mixture_meV_per_atom": 96}, "measured": ["Measured on Ge2SeS (alloy, Pnma): band gap 1.38 eV (polarised absorption and photoreflectance).", "Measured on Ge2SeS (alloy, Pnma): smallest direct gap 1.38 eV (polarised absorption and photoreflectance)."], "structure": {"cell": {"a": 3.591, "c": 26.787}, "sites": [["Ge", "3a", 0, 0, 0], ["Ge", "3a", 0, 0, 0.164], ["Se", "3a", 0, 0, 0.5513], ["S", "3a", 0, 0, 0.3819]], "relaxed_in": "r²SCAN+rVV10", "before_relaxation": {"source": "a calculated one from the Alexandria database", "space_group": "R3m", "cell": {"a": 3.755, "c": 24.105}, "sites": [["Ge", "3a", 0, 0, 0], ["Ge", "3a", 0, 0, 0.1702], ["Se", "3a", 0, 0, 0.5634], ["S", "3a", 0, 0, 0.3852]]}}, "notes_on_the_results": {"notes": ["DFT reaches this structure both by itself and after a learned potential has taken the relaxation's first steps. No distortion of lower symmetry was looked for, except any that an order of spins or orbitals brings, so the crystal may be unstable against one.", "With a gap as narrow as this crystal's, r²SCAN+rVV10 can put the wrong valley lowest, as it does in Ge.", "Through its 3 S, Ge1 shares corners with 6 Ge (Ge–S–Ge 94°). Through its 3 Se, Ge2 shares corners with 6 Ge (Ge–Se–Ge 91°).", "The strongest bonds, judged by their lengths, form layers, and the shortest contact between those is Ge–Se at 3.72 Å.", "Another structure of this formula, one from the Materials Project in space group Pmc2_1, lies 65 meV per atom below the crystal. That structure has a formation energy of −0.240 eV per atom and 22.5 Å³ per atom, and is listed with 8 atoms in its primitive cell. On its own mesh of k-points, that structure's gap is 1.2 eV in r²SCAN+rVV10.", "The GeSe in the mixture lies 29 meV per atom below a measured form, which is in space group Pnma (COD 1528768).", "No moments survive from a start with parallel spins.", "The band gap is indirect, from a point near k = (0.03, 0.03, 0) to a point near k = (0.41, 0, 0.83). The least direct gap lies at Γ. Here k is in the reciprocal axes of the conventional cell.", "In r²SCAN+rVV10, a gap as narrow as this crystal's is often half the real one, or less."]}, "run_times": {"relaxation_and_ground_state": ["The learned potential PET-MAD, first guess at the structure, which DFT may not use (4 atoms): 14 s on 4 vCPUs (AMD EPYC).", "r²SCAN+rVV10 single point, 2 runs (4 atoms, 100 k-points, spin-polarised): 5 to 8 s each on 4 vCPUs (AMD EPYC).", "r²SCAN+rVV10 relaxation, 4 runs (4 atoms): from 4 s (100 k-points, 2 steps) to 12 s (242 k-points, 9 steps) on 4 vCPUs (AMD EPYC), summing to 32 s.", "r²SCAN+rVV10 single point with band energies, 2 runs (4 atoms, 338 k-points): 6 s (bands at 26 k-points) and 12 s (bands at 145 k-points) on 4 vCPUs (AMD EPYC).", "Together these used 5.1 vCPU-minutes."]}}